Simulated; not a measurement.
{"formula": "Ca2CoIr", "space_group": "R3m", "property": "Bader charges", "method": {"name": "r²SCAN+rVV10, with Bader's analysis of the density", "program": "our DFT code", "known_error": "In our tests on over 100 crystals, our DFT code's and VASP's mean charges of an element differed by 0.01 e in the median, and by about 0.3 e at most, in perchlorates, where our DFT code's match a calculation with all the electrons."}, "notes": ["Sites are numbered by element in the order of the structure's list, and are given only where an element's atoms differ by 0.05 e or more.", "A range is over the atoms of one site, which the magnetic order or its distortion makes unlike.", "A Bader charge is not an oxidation state: in a salt it's usually smaller, and in an alloy it also counts how the atoms share the space.", "Our own script averages the atoms' charges, and gives any maximum of the density on a bond between two like atoms of a non-metal or metalloid to those atoms.", "Electrons between the atoms, as in an electride, count as an atom's unless the density has a maximum there.", "The values leave out spin–orbit coupling.", "The remaining notes are on the crystal's structure and ground state.", "r²SCAN puts the magnetic metals Cr, Fe and Co too low in energy beside many of their compounds, so one that has been made can seem unstable, most of all where that element is among its competing phases.", "r²SCAN+rVV10 can give a metal moments that are too large, or that the real one lacks, and can choose the wrong order."], "caution": "The crystal's structure or ground state is in some doubt; see the notes after the results.", "structure": {"cell": {"a": 4.059, "c": 22.262}, "sites": [["Ca", "3a", 0, 0, 0], ["Ca", "3a", 0, 0, 0.1726], ["Co", "3a", 0, 0, 0.4192], ["Ir", "3a", 0, 0, 0.7534]], "relaxed_in": "r²SCAN+rVV10", "starting_structure": "a calculated one from the Alexandria database"}, "values": {"mean_charges_e": {"Ca": 1.08, "Co": -0.36, "Ir": -1.81}, "charges_of_unlike_sites_e": {"Ca1": {"from": 1.07, "to": 1.13}, "Ca2": {"from": 1.04, "to": 1.1}}, "mean_basin_volumes_Å3": {"Ca": 24.7, "Co": 20.2, "Ir": 36.2}}, "ground_state": {"method": "r²SCAN+rVV10", "program": "our DFT code", "energy_above_hull_meV_per_atom": 79, "magnetic_order": "antiferromagnetic"}, "notes_on_the_results": {"notes": ["The remaining notes are on the crystal's structure and ground state.", "In its magnetic order, a distortion shifts atoms by up to 0.06 Å, which is averaged out in the structure that is given."]}, "run_times": {"this_property": ["Our DFT code, r²SCAN+rVV10 single point with Bader charges (16 atoms, 512 k-points, spin-polarised): 6.4 min on 16 vCPUs (Intel Xeon)."]}}